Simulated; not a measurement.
{"formula": "SrHfO3", "space_group": "I4/mcm", "property": "point defect", "of": {"defect": "Ni on Hf's site"}, "method": {"name": "HSE06 supercell at one k-point, with the atoms held where r²SCAN left them after a search in PBEsol, and corrected for its size", "program": "VASP 6.6.1, with our DFT code for the band gap and the permittivities, and pydefect 0.10.1 for the correction", "known_error": "Twelve levels of V to Ni in five semiconductors, none an oxide or halide, lay 0.2 eV too near the valence band on average and up to 0.75."}, "notes": ["Charges from +4 to −4 were calculated, in a supercell of 60 atoms whose images lie 10.0 Å apart. There, at one mean-value k-point, away from Γ, VASP relaxed 42 defect structures with PBEsol, and then, with r²SCAN, the best at each charge that the defect held. A relaxation stops, often at its first step in the second functional, once it is predicted to gain under 4 meV more in the first or 8 meV in the second, and that gain is counted. One that runs out of steps may have up to 50 meV left. The size correction (after Kumagai and Oba) uses a static permittivity of 26 to 38 by axis.", "Only the nearest neighbours are listed, so longer bonds may be left out.", "The remaining notes are on the crystal's structure and ground state.", "A real form can lie above another if it is made at high pressure or temperature. DFT can also misrank two forms, as r²SCAN puts rutile above anatase, and hcp Co above bcc.", "The gap in r²SCAN is typically 20 to 30% too narrow, by our tests.", "With spin–orbit coupling a gap in r²SCAN is usually too narrow, so it needn't be nearer the real one than the gap without."], "caution": "Some of these results are doubtful; see the notes after them.", "values": {"host_band_gap_eV": 5.72, "stable_charges": [2, 0, -1, -2, -3], "transition_levels": [{"charges": "+2/0", "above_valence_band_eV": 0.92, "below_conduction_band_eV": 4.8}, {"charges": "0/-1", "above_valence_band_eV": 1.26, "below_conduction_band_eV": 4.46}, {"charges": "-1/-2", "above_valence_band_eV": 1.54, "below_conduction_band_eV": 4.18}, {"charges": "-2/-3", "above_valence_band_eV": 5.71, "below_conduction_band_eV": 0.01}]}, "structure": {"cell": {"a": 5.742, "c": 8.295}, "sites": [["Sr", "4b", 0, 0.5, 0.25], ["Hf", "4c", 0, 0, 0], ["O", "4a", 0, 0, 0.25], ["O", "8h", 0.1958, 0.6958, 0]], "relaxed_in": "r²SCAN", "starting_structure": "a calculated one from the Materials Project"}, "ground_state": {"method": "r²SCAN", "program": "our DFT code", "energy_above_hull_meV_per_atom": 7, "magnetic_order": "none"}, "notes_on_the_results": {"notes": ["The perfect crystal gains by a distortion that a defect or a carrier set off in another calculation, so it is probably unstable at 0 K, and these numbers are for the undistorted form.", "VASP then ran HSE06 on nine of the defect's structures and on the perfect cell, with the atoms held. Those are the states that were stable in r²SCAN or might become so, and the hybrid hasn't tested any other charge. The valence-band top is the perfect cell's highest level, moved by r²SCAN's step from its k-point to the true top, and the gap of 5.7 eV is HSE06's by our DFT code. These values leave out spin–orbit coupling, which narrows the ground state's gap by 0.12 eV.", "As the Fermi level rises through the gap, the defect's charge goes from +2 to 0, then −1, then −2, then −3. (+2/0) lies 0.92 eV above the valence-band top and 4.80 eV below the conduction-band bottom. It takes more than one electron at once (negative U), and there the charge +1 lies 0.53 eV higher. (0/−1) lies 1.26 eV above the valence-band top and 4.46 eV below the conduction-band bottom. (−1/−2) lies 1.54 eV above the valence-band top and 4.18 eV below the conduction-band bottom. (−2/−3) lies 5.71 eV above the valence-band top and 0.01 eV below the conduction-band bottom.", "Counting from the valence-band top, the study from r²SCAN's energies, in the same gap, has (+3/+2) at 0.59 eV; (+2/+1) at 0.74 eV; (+1/0) at 0.81 eV; (0/−1) at 1.89 eV; (−1/−2) at 2.07 eV; (−2/−3) at 5.72 eV.", "At a charge of −2, with two unpaired electrons and 85% of the atoms' spin on one Ni, it has 6 O at 2.10 Å, where Hf had 6 O at 2.08 Å. At a charge of −3, with one unpaired electron and 90% of the atoms' spin on one Ni, it has 6 O at 2.10 to 2.32 Å, where Hf had 6 O at 2.08 Å. At a charge of −1, with one unpaired electron and 75% of the atoms' spin on one Ni, it has 6 O at 1.96 to 2.13 Å, where Hf had 6 O at 2.08 Å. At a charge of 0, it has 6 O at 1.94 to 1.97 Å, where Hf had 6 O at 2.08 Å. At a charge of +2, it has 6 O at 1.83 to 1.97 Å, where Hf had 6 O at 2.08 Å, and lies 0.3 Å off the site, and one O atom has moved 0.9 Å off its site.", "At a charge of +3, HSE06 leaves a force of 1.4 eV/Å, net of any in the perfect cell, on an atom of a localised state that misses being stable by 0.08 eV, so that state might gain up to some tenths of an eV by relaxing.", "Where Ni has a partly filled d or f shell, its levels are less sure, since its structures and spins are r²SCAN's, and a hybrid too can misplace such a shell. That near the conduction-band bottom, and at so high a charge, (−2/−3) may not lie in the gap at all, given the error of the correction for the cell's size.", "HSE06 often makes so wide a gap too narrow, by a few tenths of an eV or, in the widest, by over 2 eV, so levels may lie further from one edge or both than is given, and one just inside the true gap may be missed.", "The remaining notes are on the crystal's structure and ground state.", "The crystal lies 7 meV per atom above another structure of this formula, one from the Materials Project in space group Pnma."]}, "run_times": {"this_property": ["Our DFT code, HSE06 single point with band energies (10 atoms, 75 k-points, bands at 2 k-points): 29 s on 16 vCPUs (AMD EPYC).", "Our DFT code, r²SCAN single point with band energies (10 atoms, 5×5×5 k-mesh, bands at 4 k-points): 9 s on 4 vCPUs (AMD EPYC).", "Our DFT code, r²SCAN DFPT Γ-point phonons, permittivity and Born charges with their ground state (10 atoms, 75 k-points, further k-points of its own for the field's response): 50 s on 4 vCPUs (Intel Xeon 6975P-C).", "pydefect, finite-size charge corrections, 64 runs: 1 to 4 s each on 4 vCPUs, summing to 2.5 min.", "Its runs, timed or not, include those on the perfect crystal, and the semilocal search for the defect's structures."]}}